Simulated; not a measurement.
{"material": "amorphous Ni₆₁Zr₂₇B₁₂", "family": "amorphous metals", "design": {"base": "Ni", "second": "B", "second_percent": 12, "third": "Zr", "third_percent": 27, "fourth": null, "fourth_percent": 0}, "nominal_atomic_percent": {"B": 12.0, "Ni": 61.0, "Zr": 27.0}, "method": "One cell of this glass, which learned potentials quenched from the melt and DFT then relaxed. One cell's values scatter about the glass's. So fast a quench leaves more disorder than a real glass has, and the composition may really crystallise or unmix. VASP then calculated the cells in r²SCAN at one k-point, without spin. A cell counts as relaxed if no force is over 0.15 eV/Å. For the moduli, our DFT code relaxed the atoms of this cell further, to a tolerance of 0.01 eV/Å, in r²SCAN at one k-point, at VASP's volume and with spin treated as in VASP. No atom moved by more than 0.02 Å. Our DFT code then relaxed the atoms again under each of six strains, at ±1%. A cell gives no moduli if an atom then moves by over 0.15 Å. One k-point is coarse for a metal, so a finer mesh could move the moduli either way. The moduli are Voigt's averages, an upper bound. Neighbours are counted within the mean of their solid-angle shells (but within 0.4 Å of the sum of their covalent radii for a pair of B or P with B, Si, P or Ge), and their means are over the atoms. The mean bond length averages each kind of bond's median. The formation energy is from the elements' crystals and molecules, whose runs had their own cutoff and k-meshes, with no correction.", "check_against_measurements": {"summary": "Against measurements on amorphous metals, this method's mean error, and its root-mean-square error in a change, were: density 3% high and 9% (31 cases); Young's modulus 9% low and 17% (58 cases, and 2 with no value). Over amorphous materials of all sorts, they were 1% high and 2% for 50 bond lengths, and 1% high and 13% for 53 coordination numbers. No formation energy or thermal conductivity was compared. Magnetisations were compared almost only for alloys rich in Fe, Co and Ni. The spins start parallel, so a dilute alloy can keep a moment here and really be no ferromagnet, as Co₄₅Y₅₅ did, with 0.12 T. Moduli for which DFT relaxed the atoms under strain, as here, weren't compared with measurements. In those that were, a learned potential proposed how the atoms shift, which relaxes them less fully, and so gives stiffer values. So this record's method is probably further below measured moduli, on average, than that comparison shows.", "properties": {"density": {"bar": "missed, with an error in a change of 9%, against a bar of 5.5% and 80% for predicting no change", "least_change_taken_as_resolved": "10%"}, "Young's modulus": {"bar": "unchecked", "least_change_taken_as_resolved": "22%"}}}, "atoms_in_the_cell": {"B": 12, "Ni": 61, "Zr": 27}, "density_g_per_cm3": 7.887, "youngs_modulus_gpa": 133.971, "mean_coordination": 11.76, "mean_bond_length_angstrom": 2.629, "formation_energy_ev_per_atom": -0.365, "bulk_modulus_gpa": 174.885, "shear_modulus_gpa": 48.812, "failures": [], "structure_from_the_learned_potential": {"cubic_cell_side_angstrom": 10.924, "positions_angstrom": {"B": [[8.552, 9.643, 3.742], [8.753, 3.449, 0.56], [3.985, 7.821, 5.371], [4.502, 7.347, 2.341], [0.255, 7.108, 5.357], [7.341, 7.807, 8.285], [4.889, 10.824, 2.921], [8.806, 5.605, 3.652], [3.532, 0.094, 7.033], [0.167, 9.437, 0.752], [10.536, 6.019, 0.427], [2.395, 3.27, 2.387]], "Ni": [[9.751, 4.546, 10.072], [0.722, 7.763, 0.078], [1.783, 10.187, 6.904], [9.578, 3.209, 3.677], [7.625, 5.722, 8.358], [3.694, 1.531, 3.502], [5.84, 7.828, 0.942], [9.319, 0.568, 4.394], [3.993, 9.314, 1.876], [9.19, 7.682, 3.893], [5.272, 3.153, 4.664], [1.864, 1.541, 7.799], [2.765, 5.341, 2.542], [7.168, 6.18, 4.739], [2.79, 3.516, 4.406], [3.241, 5.16, 9.212], [5.481, 1.37, 9.824], [10.13, 9.724, 2.514], [7.527, 6.634, 2.444], [7.03, 10.832, 3.454], [1.239, 3.661, 8.734], [7.921, 0.36, 9.551], [3.041, 7.627, 3.542], [3.711, 6.529, 6.874], [4.06, 9.113, 6.813], [5.476, 3.945, 8.567], [1.305, 1.566, 10.077], [7.779, 9.605, 5.592], [2.111, 9.783, 10.914], [6.044, 7.66, 6.488], [3.347, 2.667, 9.466], [6.396, 2.58, 6.761], [7.861, 9.027, 1.94], [10.311, 5.432, 4.914], [2.687, 1.386, 5.645], [7.367, 8.553, 10.132], [1.983, 7.982, 5.856], [7.251, 2.177, 0.396], [8.627, 9.38, 8.046], [0.776, 4.16, 3.296], [1.088, 5.573, 10.133], [4.509, 1.566, 7.715], [0.385, 0.44, 1.012], [1.576, 9.422, 2.302], [0.186, 0.835, 6.195], [4.363, 3.546, 2.45], [9.706, 1.811, 10.54], [5.315, 5.647, 1.737], [1.905, 5.704, 4.967], [3.286, 0.033, 9.132], [5.932, 5.166, 6.606], [5.816, 1.659, 2.371], [10.327, 2.197, 8.209], [9.274, 9.877, 0.055], [9.42, 7.554, 1.087], [4.429, 9.124, 10.287], [2.756, 4.07, 0.477], [7.454, 2.053, 4.458], [9.501, 4.997, 1.827], [0.071, 8.396, 7.361], [9.834, 4.677, 7.702]], "Zr": [[3.064, 6.898, 0.485], [6.237, 10.514, 0.719], [7.567, 5.823, 0.088], [5.231, 6.762, 8.969], [0.896, 1.336, 3.431], [0.426, 3.364, 0.832], [9.73, 7.322, 9.349], [8.868, 1.121, 1.974], [6.01, 8.534, 3.824], [8.167, 4.066, 5.817], [2.401, 8.38, 8.738], [7.121, 3.903, 2.698], [7.831, 3.008, 8.975], [5.183, 3.692, 0.074], [10.91, 10.586, 9.013], [0.549, 6.914, 2.768], [4.646, 5.621, 4.367], [5.958, 10.074, 8.286], [3.253, 1.084, 0.934], [3.565, 3.794, 6.891], [0.48, 3.266, 5.958], [1.107, 5.921, 7.476], [10.783, 9.499, 5.056], [8.54, 0.857, 6.815], [8.808, 7.172, 6.419], [5.444, 0.62, 5.355], [3.006, 10.016, 4.383]]}}, "structure_relaxed_by_dft": {"cubic_cell_side_angstrom": 10.913, "positions_angstrom": {"B": [[8.553, 9.637, 3.77], [8.731, 3.462, 0.534], [4.051, 7.857, 5.405], [4.502, 7.29, 2.335], [0.18, 7.14, 5.4], [7.327, 7.818, 8.272], [4.897, 10.791, 2.96], [8.832, 5.534, 3.624], [3.493, 0.144, 7.028], [0.19, 9.412, 0.815], [10.591, 6.017, 0.438], [2.388, 3.302, 2.365]], "Ni": [[9.741, 4.562, 10.028], [0.699, 7.758, 0.055], [1.768, 10.137, 6.944], [9.56, 3.292, 3.636], [7.635, 5.687, 8.417], [3.701, 1.553, 3.482], [5.829, 7.796, 0.912], [9.315, 0.63, 4.411], [4.006, 9.279, 1.857], [9.174, 7.662, 3.911], [5.259, 3.175, 4.665], [1.881, 1.532, 7.784], [2.763, 5.376, 2.516], [7.145, 6.134, 4.681], [2.739, 3.505, 4.383], [3.22, 5.191, 9.164], [5.4, 1.26, 9.907], [10.167, 9.789, 2.568], [7.56, 6.614, 2.422], [7.028, 10.836, 3.428], [1.263, 3.656, 8.712], [7.913, 0.341, 9.53], [3.066, 7.626, 3.567], [3.665, 6.518, 6.877], [3.997, 9.109, 6.892], [5.508, 4.029, 8.59], [1.325, 1.525, 10.069], [7.726, 9.633, 5.614], [2.1, 9.723, 10.907], [5.946, 7.717, 6.404], [3.331, 2.668, 9.458], [6.356, 2.597, 6.75], [7.902, 9.019, 1.954], [10.29, 5.444, 4.956], [2.698, 1.384, 5.627], [7.376, 8.547, 10.144], [1.976, 7.958, 5.792], [7.237, 2.174, 0.394], [8.68, 9.369, 8.044], [0.774, 4.221, 3.253], [1.107, 5.568, 10.115], [4.549, 1.566, 7.757], [0.377, 0.442, 0.994], [1.612, 9.506, 2.323], [0.235, 0.844, 6.164], [4.347, 3.563, 2.452], [9.693, 1.79, 10.507], [5.354, 5.629, 1.735], [1.896, 5.695, 4.957], [3.261, 10.895, 9.089], [5.936, 5.22, 6.6], [5.793, 1.658, 2.354], [10.328, 2.209, 8.218], [9.304, 9.844, 0.064], [9.41, 7.53, 1.088], [4.456, 9.133, 10.257], [2.749, 4.103, 0.473], [7.441, 2.054, 4.489], [9.494, 5.008, 1.763], [0.095, 8.301, 7.353], [9.807, 4.664, 7.644]], "Zr": [[3.072, 6.918, 0.494], [6.264, 10.482, 0.77], [7.518, 5.776, 0.077], [5.264, 6.788, 8.942], [0.898, 1.311, 3.406], [0.402, 3.355, 0.799], [9.701, 7.263, 9.339], [8.867, 1.133, 1.99], [6.004, 8.539, 3.769], [8.141, 4.072, 5.805], [2.372, 8.298, 8.757], [7.124, 3.886, 2.67], [7.807, 2.988, 8.971], [5.151, 3.636, 0.079], [0.022, 10.517, 9.022], [0.539, 6.966, 2.817], [4.595, 5.645, 4.356], [6.025, 10.012, 8.216], [3.273, 0.984, 0.929], [3.564, 3.778, 6.884], [0.461, 3.261, 5.893], [1.075, 5.883, 7.424], [10.703, 9.516, 5.136], [8.562, 0.852, 6.837], [8.727, 7.163, 6.417], [5.427, 0.627, 5.328], [3.006, 10.002, 4.384]]}}, "run_times": ["tight r²SCAN relaxation in our DFT code, 6 runs (100 atoms): 26 to 173 s each on 16 vCPUs (AMD EPYC, Intel Xeon).", "r²SCAN relaxations in our DFT code at a strain of each sign, 29 runs (100 atoms): 47 to 202 s each on 16 vCPUs (AMD EPYC, Intel Xeon)."]}